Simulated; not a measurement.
{"formula": "Ba2InRuO6", "space_group": "P-3m1", "property": "effective masses", "method": {"name": "r²SCAN without spin–orbit coupling or phonons, as the bare bands' conductivity masses, averaged over each edge's carriers at 300 K", "program": "The DFT code and BoltzTraP2 26.3.1", "known_error": "We have no test on magnets or on bands as narrow as its electrons' and holes', whose masses depend strongly on the functional, and whose real carriers often hop as small polarons."}, "notes": ["A carrier's mass is the harmonic mean over directions.", "The distance to the next band is the least at one k-point, among the states within 0.1 eV of the edge.", "The masses are averaged over magnetic domains.", "Spin–orbit coupling on its heavy atoms can change the masses markedly.", "The moments are held in their order, which a real crystal may have lost at 300 K. Another order, even of nearly the same energy, can halve or double a heavy mass.", "The remaining notes are on the crystal's structure and ground state.", "A real form can lie above another if it is made at high pressure or temperature. DFT can also misrank two forms, as r²SCAN puts rutile above anatase, and hcp Co above bcc.", "r²SCAN can choose the wrong magnetic order, or give one to a crystal that really has none."], "caution": "Some of these results are doubtful; see the notes after them.", "structure": {"cell": {"a": 5.862, "c": 14.509}, "sites": [["Ba", "2c", 0, 0, 0.2473], ["Ba", "2d", "1/3", "2/3", 0.0946], ["Ba", "2d", "1/3", "2/3", 0.4019], ["In", "1a", 0, 0, 0], ["In", "2d", "1/3", "2/3", 0.6514], ["Ru", "1b", 0, 0, 0.5], ["Ru", "2d", "1/3", "2/3", 0.8431], ["O", "6i", 0.1561, 0.8439, 0.5778], ["O", "6i", 0.1728, 0.8272, 0.9155], ["O", "6i", 0.513, 0.487, 0.2427]], "relaxed_in": "r²SCAN", "starting_structure": "a measured one from the Crystallography Open Database"}, "values": {"electron_mass_mₑ": 4.5, "electron_masses_by_direction_mₑ": {"in the ab plane": 3.9, "along c": 6.7}, "electron_density_of_states_mass_mₑ": 5.3, "effective_density_of_conduction_states_at_300_K_per_cm3": 3.1e+20, "distance_to_the_next_conduction_band_of_its_spin_eV": 0.0, "hole_mass_mₑ": 4.9, "hole_masses_by_direction_mₑ": {"in the ab plane": 3.8, "along c": 12}, "hole_density_of_states_mass_mₑ": 4.2, "effective_density_of_valence_states_at_300_K_per_cm3": 2.2e+20, "distance_to_the_next_valence_band_of_its_spin_eV": 0.1}, "ground_state": {"method": "r²SCAN", "program": "dft", "energy_above_hull_meV_per_atom": 29, "magnetic_order": "antiferromagnetic"}, "notes_on_the_results": {"notes": ["The gap of these bands, 1.28 eV, is well under HSE06's, 2.56, so their edges may be other states than the real ones, or have other shapes.", "The magnetic cell is twice as large as the crystal's primitive cell. That folds the bands, so the next band can be the same one, brought from another wavevector.", "The remaining notes are on the crystal's structure and ground state.", "The crystal lies 29 meV per atom above another structure of this formula, one from Alexandria in space group Fm-3m.", "Without a U, the gap in r²SCAN of a compound with moments on an open d shell can be several times too narrow.", "The ground state leaves out spin–orbit coupling, which is strong on Ru, and can change or remove the moments, and with them the order and any gap."]}, "run_times": {"this_property": ["r²SCAN single point with band energies, 8 runs (60 atoms, 72 k-points, spin-polarised): from 77 s (bands at 21 k-points) to 4.8 min (bands at 126 k-points) on 16 vCPUs (AMD EPYC), summing to 31 min.", "BoltzTraP2, band interpolation and Boltzmann transport (60 atoms, 34 bands, 397 irreducible k-points): 5 s on 4 vCPUs (AMD EPYC).", "Together these used 8.3 vCPU-hours."]}}